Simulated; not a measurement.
{"material": "amorphous SiO₂/largely crystalline HfO₂ with an oxide layer of 75% Ge and 25% Nb", "family": "dipole layers between amorphous silica and largely crystalline hafnia", "design": {"dopant": "Nb", "codopant": "Ge", "share": 75}, "added_cations_1e14_per_cm2": {"Ge": 5.44, "Nb": 1.81}, "method": "Learned potentials made this structure. NEP89 quenched the two films, and PET-MAD relaxed them, and then, with every mass set to 25 u, melted the middle of the stack at 5000 K, held it at 3200 K for 4.5 ps, cooled it to 1400 K in 9 ps and then to 100 K, and relaxed it. r²SCAN at 500 eV (PAW, Γ point, dipole correction) then relaxed it for up to 12 steps, towards 0.12 eV/Å. Atoms tagged 0 stayed where the potentials put them, and those tagged 2 moved as one body. The undoped stacks' and crystalline oxides' values were calculated beforehand in the DFT code, with the same PAW files. A threshold shift is the vacuum step of a blank, which is the same stack with a layer of HfO₂, less this stack's.", "check_against_measurements": "This method missed its check: for six elements, differences between mean shifts were 0.32 V off, where 0.25 was allowed and predicting no change gives 0.44. That supports a large change's direction, and not its size. The other quantities are unchecked. No measured shift was compared for Ge. No measured shift was compared for Nb.", "limits": "There is no silicon channel, gate metal or fixed charge, and the layer was put at the interface by hand. The potentials have no explicit long-range electrostatics. PET-MAD's energies favour large dipoles more than r²SCAN's do, so it probably exaggerates differences between layers. The slab's free faces can set its gap. The melt's height is fixed by an assumed volume for each oxide, which the added thickness mostly repeats.", "note": "This is one small glass. Its step scatters from glass to glass by 0.6 to 1.2 V, depending on the layer, so only the mean of many is a prediction. A state's shares are as the DFT code divides it among the atoms, and another division would give other shares.", "zero_of_the_shifts": "The blank only adds HfO₂ to HfO₂, which should shift nothing, yet its vacuum step lies 0.26 ± 0.05 V from that of the stack with no layer, for an unknown cause. So the zero of these shifts is unsure by about that much, and those from the blank were mostly more negative than the measured ones. This layer's mean shift is negative from the blank and positive from the stack with no layer, so the calculation doesn't show which way it moves a threshold.", "threshold_shift_of_all_cells_V": {"mean": -0.084, "standard_error": 0.078, "cells": 128, "mean_from_the_stack_with_no_layer": 0.18}, "r2SCAN": {"vacuum_step_hafnia_less_silica_eV": -0.651, "slab_gap_eV": 2.907, "highest_filled_state_shares": {"Si": 0.0, "O": 0.96, "Hf": 0.04, "Nb": 0.0, "Ge": 0.0}, "lowest_empty_state_shares": {"Si": 0.01, "O": 0.33, "Hf": 0.03, "Nb": 0.6, "Ge": 0.03}, "threshold_shift_V": -1.266, "largest_force_left_eV_per_angstrom": 0.115, "dopants": {"Ge": {"effective_coordination_number": 4.1, "oxygen_bond_angstrom": 1.759, "share_of_its_oxygens_on_Si": 0.3, "share_of_its_oxygens_on_Hf": 0.57}, "Nb": {"effective_coordination_number": 4.9, "oxygen_bond_angstrom": 1.936, "share_of_its_oxygens_on_Si": 0.36, "share_of_its_oxygens_on_Hf": 0.55}}, "Si_O_Si_bridges": 41, "oxygens_on_one_Si": 14, "O_O_bonds": 0}, "structure_from_the_learned_potentials": {"cell_angstrom": [10.5, 10.5, 29.0], "elements": "Si Si O O Si O Si O O O O O Si O O O Si O O O O Si O O Si O O O O O Si O O O O O O Si O O Si O O O Si O O O O O O Si O Si O O O Si O Si Si O Si Si Si Si Si O Si O Si O O O O Hf O Hf O O Hf O O Hf Hf Hf O Hf Hf O Hf O O O O O O O O Hf Hf O O O Hf Hf O Hf O O O O O Hf O O Hf Hf O O O Hf O O O O O Hf O O O Hf Hf O O O O Hf Hf Hf O O O O O Nb O O O Ge O O O Ge O O O Ge O O Ge Ge Nb O O O Ge O O", "tags": "1110110010101001010011110011100110001110111001110010000001111010000001102221222211111211211112222121222122122211211222111121112111222122112121211111111111111111111111111", "positions_angstrom": [[8.155, 2.093, 16.645], [0.275, 6.054, 10.503], [9.781, 7.233, 9.904], [8.092, 8.083, 7.631], [0.334, 3.219, 8.891], [9.205, 8.822, 15.167], [3.524, 4.917, 7.656], [3.116, 3.634, 6.712], [1.203, 10.255, 9.82], [4.098, 6.416, 5.164], [4.292, 3.265, 11.278], [0.769, 2.7, 5.735], [0.499, 0.86, 10.825], [2.774, 8.664, 6.134], [2.64, 6.227, 7.297], [7.693, 1.409, 9.526], [5.498, 5.743, 5.797], [0.417, 4.766, 9.461], [1.29, 6.825, 5.209], [4.812, 10.078, 5.728], [3.313, 8.624, 10.389], [4.496, 4.635, 10.388], [10.111, 5.731, 11.967], [3.316, 0.851, 10.412], [6.309, 0.128, 5.923], [5.06, 5.32, 7.303], [3.239, 7.637, 12.888], [5.979, 4.533, 9.761], [3.399, 4.534, 9.2], [6.863, 2.955, 7.366], [2.055, 2.389, 6.691], [5.234, 1.975, 9.224], [1.444, 1.019, 12.124], [10.346, 6.828, 7.55], [1.585, 2.335, 8.25], [8.13, 5.674, 8.644], [9.425, 0.671, 11.205], [8.379, 1.943, 10.887], [8.37, 3.595, 10.515], [6.619, 6.899, 5.74], [6.392, 1.074, 13.006], [7.461, 6.031, 11.128], [5.561, 3.96, 16.074], [3.594, 10.123, 8.164], [2.75, 7.057, 5.903], [6.769, 10.172, 13.827], [4.254, 6.078, 11.095], [0.197, 2.363, 10.234], [6.418, 1.572, 5.163], [9.166, 7.465, 5.309], [7.596, 1.908, 12.33], [3.431, 10.082, 6.557], [10.021, 4.987, 5.798], [7.791, 7.989, 6.023], [2.642, 0.963, 6.193], [6.151, 4.342, 5.189], [6.517, 0.387, 7.508], [3.137, 7.265, 11.304], [8.039, 7.721, 13.144], [2.85, 10.02, 9.649], [4.588, 1.757, 10.692], [9.66, 3.036, 7.718], [7.526, 4.905, 9.968], [9.029, 7.041, 8.47], [10.364, 6.546, 5.939], [6.956, 3.012, 5.733], [6.589, 1.735, 8.393], [8.534, 3.008, 5.336], [9.867, 3.431, 6.144], [4.687, 0.335, 16.187], [1.838, 4.14, 15.171], [7.341, 9.453, 5.47], [5.985, 7.451, 23.831], [8.378, 9.2, 21.823], [3.178, 0.45, 23.778], [5.625, 3.909, 18.435], [5.656, 2.201, 22.02], [9.794, 0.447, 22.309], [5.985, 0.451, 23.831], [3.128, 9.202, 21.821], [8.202, 5.804, 19.575], [6.556, 1.777, 16.816], [2.658, 0.783, 14.693], [0.511, 0.127, 18.775], [0.371, 4.061, 18.408], [7.129, 9.2, 23.408], [3.923, 7.418, 20.22], [8.167, 2.27, 19.803], [4.543, 7.451, 22.304], [4.46, 5.731, 18.136], [3.219, 9.263, 19.706], [2.887, 0.033, 18.025], [1.446, 6.048, 18.675], [5.656, 5.7, 22.019], [3.127, 2.202, 21.822], [0.736, 0.447, 23.834], [3.127, 5.704, 21.822], [8.879, 2.778, 17.954], [8.426, 3.952, 23.783], [3.142, 5.609, 19.717], [1.881, 5.698, 23.409], [5.985, 3.952, 23.832], [0.406, 9.199, 22.021], [1.666, 8.469, 15.076], [7.13, 5.7, 23.409], [1.881, 2.198, 23.409], [9.607, 8.839, 18.143], [7.13, 2.2, 23.409], [0.735, 3.949, 23.837], [3.176, 3.95, 23.777], [1.895, 3.906, 19.76], [7.02, 8.846, 16.718], [8.377, 2.202, 21.824], [7.238, 4.883, 15.575], [8.822, 0.632, 16.527], [3.177, 7.451, 23.78], [9.793, 7.448, 22.309], [4.544, 3.952, 22.305], [4.187, 2.375, 17.886], [7.045, 4.234, 19.861], [7.098, 7.496, 18.98], [2.817, 2.077, 19.596], [0.405, 5.699, 22.022], [1.062, 2.065, 18.404], [1.378, 8.614, 19.005], [9.68, 7.2, 20.228], [0.405, 2.199, 22.024], [5.403, 0.504, 18.226], [4.345, 3.937, 20.084], [0.855, 10.3, 16.667], [0.737, 7.448, 23.834], [1.882, 9.197, 23.408], [9.793, 3.948, 22.31], [1.821, 0.388, 20.253], [8.426, 7.451, 23.783], [8.426, 0.449, 23.781], [4.396, 0.473, 20.089], [5.55, 7.275, 17.281], [4.545, 0.452, 22.306], [2.841, 9.833, 16.112], [5.656, 9.201, 22.018], [6.278, 2.09, 19.255], [8.377, 5.703, 21.824], [9.598, 5.919, 18.067], [5.402, 0.833, 11.756], [7.425, 8.57, 14.678], [1.18, 3.229, 13.969], [6.995, 5.418, 17.561], [9.564, 0.73, 20.026], [2.798, 7.27, 14.557], [6.531, 6.913, 15.314], [4.811, 8.907, 18.251], [4.002, 7.863, 15.817], [1.333, 1.491, 13.778], [8.001, 5.104, 13.777], [5.58, 2.007, 14.069], [2.326, 5.596, 14.62], [7.863, 8.952, 18.324], [10.288, 0.759, 14.177], [3.193, 3.278, 15.468], [0.153, 7.31, 18.767], [8.488, 6.119, 12.506], [4.689, 2.23, 15.71], [1.73, 6.63, 10.834], [8.31, 3.211, 15.527], [0.938, 4.224, 16.483], [10.026, 10.304, 15.576], [7.246, 10.419, 18.948], [9.566, 3.981, 20.098]]}, "structure_after_r2SCAN": {"cell_angstrom": [10.5, 10.5, 29.0], "elements": "Si Si O O Si O Si O O O O O Si O O O Si O O O O Si O O Si O O O O O Si O O O O O O Si O O Si O O O Si O O O O O O Si O Si O O O Si O Si Si O Si Si Si Si Si O Si O Si O O O O Hf O Hf O O Hf O O Hf Hf Hf O Hf Hf O Hf O O O O O O O O Hf Hf O O O Hf Hf O Hf O O O O O Hf O O Hf Hf O O O Hf O O O O O Hf O O O Hf Hf O O O O Hf Hf Hf O O O O O Nb O O O Ge O O O Ge O O O Ge O O Ge Ge Nb O O O Ge O O", "tags": "1110110010101001010011110011100110001110111001110010000001111010000001102221222211111211211112222121222122122211211222111121112111222122112121211111111111111111111111111", "positions_angstrom": [[8.158, 2.28, 16.548], [0.297, 6.079, 10.482], [9.793, 7.257, 9.887], [8.092, 8.083, 7.631], [0.335, 3.232, 8.884], [9.251, 8.99, 15.074], [3.524, 4.917, 7.656], [3.116, 3.634, 6.712], [1.208, 10.27, 9.839], [4.098, 6.416, 5.164], [4.269, 3.282, 11.268], [0.769, 2.7, 5.735], [0.497, 0.884, 10.832], [2.774, 8.664, 6.134], [2.64, 6.227, 7.297], [7.702, 1.432, 9.518], [5.498, 5.743, 5.797], [0.434, 4.78, 9.449], [1.29, 6.825, 5.209], [4.812, 10.078, 5.728], [3.334, 8.629, 10.325], [4.494, 4.651, 10.389], [10.118, 5.787, 11.938], [3.324, 0.857, 10.405], [6.309, 0.128, 5.923], [5.06, 5.32, 7.303], [3.285, 7.764, 12.815], [5.978, 4.542, 9.774], [3.399, 4.547, 9.199], [6.863, 2.955, 7.366], [2.055, 2.389, 6.691], [5.23, 1.986, 9.211], [1.46, 1.117, 12.105], [10.346, 6.828, 7.55], [1.585, 2.335, 8.25], [8.13, 5.674, 8.644], [9.426, 0.682, 11.203], [8.405, 1.978, 10.87], [8.387, 3.628, 10.494], [6.619, 6.899, 5.74], [6.391, 1.206, 12.986], [7.453, 6.078, 11.102], [5.602, 4.174, 15.984], [3.594, 10.123, 8.164], [2.75, 7.057, 5.903], [6.774, 10.324, 13.809], [4.256, 6.093, 11.094], [0.167, 2.375, 10.219], [6.418, 1.572, 5.163], [9.166, 7.465, 5.309], [7.619, 1.99, 12.306], [3.431, 10.082, 6.557], [10.021, 4.987, 5.798], [7.791, 7.989, 6.023], [2.642, 0.963, 6.193], [6.151, 4.342, 5.189], [6.517, 0.387, 7.508], [3.155, 7.299, 11.267], [8.072, 7.887, 13.03], [2.851, 10.033, 9.643], [4.581, 1.782, 10.679], [9.66, 3.036, 7.718], [7.525, 4.923, 9.973], [9.029, 7.041, 8.47], [10.364, 6.546, 5.939], [6.956, 3.012, 5.733], [6.589, 1.735, 8.393], [8.534, 3.008, 5.336], [9.867, 3.431, 6.144], [4.676, 0.585, 16.107], [1.812, 4.382, 15.045], [7.341, 9.453, 5.47], [5.979, 7.752, 23.727], [8.371, 9.501, 21.72], [3.171, 0.751, 23.674], [5.628, 4.181, 18.378], [5.65, 2.502, 21.916], [9.788, 0.748, 22.205], [5.978, 0.752, 23.727], [3.122, 9.503, 21.717], [8.213, 6.061, 19.486], [6.564, 1.953, 16.694], [2.686, 1.081, 14.668], [0.494, 0.412, 18.689], [0.377, 4.332, 18.291], [7.122, 9.501, 23.304], [3.917, 7.706, 20.11], [8.168, 2.562, 19.714], [4.537, 7.752, 22.2], [4.466, 5.996, 18.039], [3.21, 9.542, 19.614], [2.9, 0.322, 17.942], [1.456, 6.335, 18.551], [5.65, 6.001, 21.915], [3.121, 2.503, 21.718], [0.729, 0.748, 23.73], [3.121, 6.005, 21.718], [8.87, 3.002, 17.847], [8.419, 4.253, 23.679], [3.14, 5.898, 19.614], [1.874, 5.999, 23.305], [5.978, 4.253, 23.729], [0.399, 9.5, 21.917], [1.69, 8.784, 14.912], [7.124, 6.001, 23.305], [1.874, 2.499, 23.305], [9.608, 9.087, 18.019], [7.123, 2.501, 23.305], [0.729, 4.25, 23.733], [3.169, 4.252, 23.673], [1.908, 4.188, 19.615], [7.049, 9.046, 16.599], [8.371, 2.503, 21.721], [7.296, 5.075, 15.543], [8.851, 0.821, 16.469], [3.171, 7.752, 23.676], [9.786, 7.749, 22.205], [4.538, 4.253, 22.201], [4.2, 2.646, 17.775], [7.039, 4.501, 19.804], [7.105, 7.745, 18.884], [2.812, 2.343, 19.488], [0.399, 6.0, 21.918], [1.066, 2.328, 18.294], [1.376, 8.898, 18.91], [9.694, 7.471, 20.117], [0.398, 2.5, 21.92], [5.41, 0.764, 18.125], [4.342, 4.227, 19.994], [0.877, 10.521, 16.59], [0.73, 7.749, 23.73], [1.875, 9.498, 23.304], [9.786, 4.249, 22.206], [1.812, 0.673, 20.154], [8.42, 7.752, 23.68], [8.42, 0.75, 23.678], [4.394, 0.759, 19.986], [5.538, 7.518, 17.174], [4.538, 0.753, 22.202], [2.859, 10.085, 16.056], [5.649, 9.502, 21.914], [6.293, 2.361, 19.136], [8.371, 6.004, 21.72], [9.599, 6.176, 17.95], [5.418, 0.888, 11.74], [7.464, 8.72, 14.592], [1.195, 3.456, 13.832], [7.014, 5.643, 17.501], [9.555, 1.015, 19.931], [2.773, 7.512, 14.476], [6.531, 7.101, 15.224], [4.8, 9.161, 18.115], [3.975, 8.07, 15.738], [1.342, 1.714, 13.726], [8.044, 5.3, 13.752], [5.577, 2.192, 13.994], [2.189, 5.876, 14.519], [7.866, 9.19, 18.212], [10.299, 1.003, 14.15], [3.214, 3.602, 15.346], [0.149, 7.585, 18.644], [8.51, 6.265, 12.446], [4.673, 2.483, 15.626], [1.748, 6.662, 10.805], [8.32, 3.38, 15.416], [0.9, 4.428, 16.351], [10.04, 10.482, 15.505], [7.233, 10.65, 18.823], [9.565, 4.268, 19.973]]}, "run_times": ["melt and quench of 2 cells with the learned potential PET-MAD, 64 runs (169 atoms): 3,325 to 6,371 s each on 4 vCPUs (AMD EPYC, Intel Xeon).", "r²SCAN relaxation, 128 runs (169 atoms): 109 to 1,990 s each on 16 vCPUs (AMD EPYC, Intel Xeon).", "HSE06 single point, 4 runs (169 atoms): 419 to 728 s each on 16 vCPUs (AMD EPYC, Intel Xeon)."]}